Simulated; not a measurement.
{"subject": "A step of wet etching: the Ge–Si bond of Ge(SiH₃)₂(OH)–SiH₃, attacked in water by H₂O₂, as an oxidant, with 3 further water molecules", "context": "The cluster is a free molecule that stands for one site of SiGe, with no lattice to hold it. The etchant is met in peroxide baths. Clusters and etchants are crossed systematically, so this needn't be a workable etch, and one step's rate isn't a film's etch rate.", "cluster_smiles": "[OH][Ge:1]([SiH3])([SiH3])[SiH3:2]", "etchant_smiles": "[OH:3][OH:4]", "numbered_atoms": "1 is the centre, 2 leaves it, and 3 or an atom like it attacks, and parts from 4. Protons on N, O, S and halogens are free to move, so the names are of the starting forms.", "total_charge": 0, "method": {"search": "A learned potential (OrbMol-v2), with a correction for the solvent that we fitted to DFT, searched at random for the complexes, intermediates and saddles, with protons passing directly or by way of the other molecules. It kept only paths on which the named etchant breaks the named bond, though a water may bind the centre too, and which leave the cluster's other bonds whole. So an attack by another of the molecules, on another bond or on a capping group may be faster. Most of that search ran on a quicker network that we taught to copy the potential, which then refined the lowest. A further search sought only a 1,2-shift, in which the oxidant's O binds one end of the bond, and the other end moves on to it as the oxidant splits. All structures are closed shells, so no path by way of radicals, or of the solid's own electrons and holes, was searched.", "structures_and_vibrations": "B3LYP-D4 in PySCF, in a C-PCM continuum of water with SMD's radii (but at least 2 Å for metals), then converged the lowest candidates, followed each saddle downhill to both its ends by relaxations in short steps, and gave the vibrations, by differences of its forces. Its basis is def2-SVP on H to F, and def2-TZVP on heavier atoms without the main groups' f functions, with diffuse functions on N, chalcogens and halogens. Every structure, vibration and energy here is from DFT or beyond. ", "energies": "Final energies are single points by PySCF, in the def2-TZVPD basis with density fitting, in SMD's continuum of water at 25 °C, with SMD18's radii for Br and I and at least 2 Å for each metal. Elements past Kr have def2's scalar-relativistic core potentials, and there is no other relativity, no spin–orbit coupling and no counterpoise correction. The second continuum is C-PCM, with 1.2 times the van der Waals radii (1.32 Å for H, and at least 2.4 Å for metals) and no surface tensions. The values in a vacuum are on the same structures. There most ions with two or more negative charges don't bind their last electrons, which only the basis holds in. CCSD(T) is a composite estimate of its basis limit in a vacuum, with ωB97M-V's solvation energy added: Hartree–Fock in quadruple zeta, MP2's correlation extrapolated from triple and quadruple zeta (both by PySCF), and Psi4's DLPNO-CCSD(T) less its local MP2 in triple zeta, with its normal cut-offs, but for a tight one on pairs and looser ones on triples. The bases are jun-cc-pV(n+d)Z for H, B to F and Al to Cl, cc-pwCVnZ for the d block, and aug-cc-pwCVnZ less its highest diffuse shell for the heavier p block, with core potentials from Cu on. The d block's outer cores and the heavier p block's d shells are correlated, and other cores are frozen. On 14 small reactions of ours, the local approximation was 0.014 eV (0.6% of their mean size) from canonical CCSD(T) on average, and at most 0.04 eV (3%), and bound every complex a little too weakly.", "charges_and_bond_orders": "Charges, Wiberg's bond orders (both in intrinsic atomic orbitals) and frontier levels are ωB97M-V's in SMD. Atoms are numbered by their lines in that point's own structure, and angles are in degrees.", "free_energies": "A free energy adds to each method's energy the zero-point and thermal terms of a rigid rotor and harmonic oscillator, with Grimme's free-rotor entropy for soft modes, at 1 mol/L. Each state is the lowest arrangement that was found for it, with no symmetry number or entropy of conformers, so values are for one bond. Changes of conformer and of hydrogen bonds, the moves of protons away from an intermediate's centre or within the reactants' and products' complexes, and a metal's uptake of water are all taken to be fast.", "barriers_and_rates": "The barrier is the largest rise in free energy along the path, from the separate reactants, their complex, or any intermediate that is reached before that rise's top. B3LYP-D4, with estimated thermal terms, judges which minima off the path are so reached. But where such a minimum seemed deep enough to raise the barrier, and its way in lay within about 30 kJ/mol of that top, ωB97M-V at 25 °C settles it for all methods. Every method's barrier is along the path that is lowest by ωB97M-V, which needn't be its own lowest. Rates are Eyring's, with no tunnelling or recrossing. The continuum is that of pure water at 25 °C at every temperature, which is a rough stand-in for a hot or concentrated bath, and its own entropy is counted in the energy. Bringing molecules together costs a gas's entropy here, so a barrier from the separate reactants probably grows too fast with temperature, by roughly 15 kJ/mol in 100 K, and these rates give no reliable activation energy."}, "known_errors": "These calculations missed their check against measurements, in every method. On 31 measured rates of molecules in water, ωB97M-V's barriers are 13 kJ/mol (17%) off on average, which is over a hundredfold in rate. It orders 49 of 53 clearly different pairs of molecules' rates rightly, but its differences are about as far off as the measured ones are large. Against 19 etch rates of Si, Ge and their compounds, each taken as one site's barrier, it's 27 kJ/mol (30%) off, and orders only 16 of 21 clear pairs rightly, so it doesn't predict selectivities. Its 22 activation energies are 30 kJ/mol (51%) too low on average. No molecule tested an oxidation, fluoride's attack on Si, or any bond of Si or Ge but Si–O, and nothing tested HfO₂, ZrO₂, a low-k film or any III–V compound but AlN. For bonds of Ge, ωB97M-V rightly makes SiGe slower than Si in TMAH, but with a barrier 40 kJ/mol (46%) too high. That of Ge in H₂O₂ is 57 (83%) too high, which wrongly makes it slower than Si there, though it really etches far faster. In our oxidations by peroxides, ωB97M-V is on average 14 kJ/mol (about 12% of the barrier) above CCSD(T) at 100 highest saddles whose O–O is over 1.7 Å, by up to 49, but on average level with it at 292 shorter ones. So a barrier with a long O–O is probably too high, and its choice between two mechanisms with unlike O–O lengths is unreliable. The products' complex is the lowest oxidised form that was found, which may lie further steps beyond the last saddle. In our own tests, three new searches in place of the one, with an earlier and less thorough way of following them up, moved 102 barriers by 4 kJ/mol (6%) on average, 13 of them by over 10, and by at most 26. Converging and vibrating the structures again in a triple-zeta basis on every atom moved 21 smaller cases' barriers by 1.2 kJ/mol (1.4%) on average, and by at most 4. The forces leave out the grid's response. Adding it, on a finer grid, moved 34 structures' free energies by 0.3 kJ/mol on average (0.4% of a typical barrier), and by at most 3.", "separate_reactants": {"about": "The zero of every level is the cluster alone at 1 mol/L, and the etchant together with its waters at 1 mol/L, each in the continuum.", "cluster": {"centre": "Ge2", "centre's_charge": 0.33, "centre's_neighbours": [{"atoms": "Ge2–Si5", "group": "SiH₃, which leaves", "length_ang": 2.404, "bond_order": 0.96, "charge": 0.42}, {"atoms": "Ge2–O1", "group": "OH", "length_ang": 1.852, "bond_order": 0.73, "charge": -0.89, "hydrogen_bonds_accepted": 0, "angle_from_the_leaving_atom": 107}, {"atoms": "Ge2–Si3", "group": "SiH₃", "length_ang": 2.396, "bond_order": 0.97, "charge": 0.44, "angle_from_the_leaving_atom": 113}, {"atoms": "Ge2–Si4", "group": "SiH₃", "length_ang": 2.404, "bond_order": 0.96, "charge": 0.42, "angle_from_the_leaving_atom": 113}], "highest_filled_eV": -9.252, "lowest_empty_eV": 0.746}, "etchant_with_its_waters": {"molecules": "H₂O₂ + 3 H₂O", "highest_filled_eV": -10.452}}, "mechanism": "oxidation in several steps", "lowest_path_found": [{"point": "the reactants' complex", "molecules": "GeSi₃H₁₀O + H₂O₂ + 3 H₂O", "free_energy_at_25_C_kJ_per_mol": {"ωB97M-V": 19.4, "PBE0-D3(BJ)": 14.9, "r²SCAN-D4": 13.3, "LC-ωPBE-D3(BJ)": 19.8, "ωB97M-V in C-PCM": 17.4}, "energy_without_thermal_terms_by_ωB97M-V_kJ_per_mol": -36.0, "centre": "Ge2", "centre's_charge": 0.3, "centre's_neighbours": [{"atoms": "Ge2–Si5", "group": "SiH₃, which leaves", "length_ang": 2.402, "bond_order": 0.96, "charge": 0.43}, {"atoms": "Ge2–O1", "group": "OH", "length_ang": 1.858, "bond_order": 0.7, "charge": -0.8, "hydrogen_bonds_accepted": 2, "angle_from_the_leaving_atom": 105}, {"atoms": "Ge2–Si3", "group": "SiH₃", "length_ang": 2.401, "bond_order": 0.96, "charge": 0.44, "angle_from_the_leaving_atom": 114}, {"atoms": "Ge2–Si4", "group": "SiH₃", "length_ang": 2.397, "bond_order": 0.97, "charge": 0.45, "angle_from_the_leaving_atom": 114}]}, {"point": "saddle 1", "what": "Between the two ends of its descents, Si5–O6 forms, H23 moves from O9 to O8 and H25 moves from O6 to O9.", "unstable_mode_per_cm": "636i", "that_mode_mostly_changes": ["O8–H23", "O9–H23"], "free_energy_at_25_C_kJ_per_mol": {"ωB97M-V": 79.6, "PBE0-D3(BJ)": 68.7, "r²SCAN-D4": 59.1, "LC-ωPBE-D3(BJ)": 79.1, "ωB97M-V in C-PCM": 80.6}, "energy_without_thermal_terms_by_ωB97M-V_kJ_per_mol": 25.8, "note": "By ωB97M-V, with the thermal terms, it lies under a neighbouring minimum, and so is no barrier from that side.", "centre": "Ge2", "centre's_charge": 0.24, "centre's_neighbours": [{"atoms": "Ge2–Si5", "group": "SiH₃(O), which leaves", "length_ang": 2.404, "bond_order": 0.91, "charge": 0.59}, {"atoms": "Ge2–O1", "group": "OH", "length_ang": 1.898, "bond_order": 0.65, "charge": -0.8, "hydrogen_bonds_accepted": 2, "angle_from_the_leaving_atom": 109}, {"atoms": "Ge2–Si3", "group": "SiH₃", "length_ang": 2.406, "bond_order": 0.97, "charge": 0.42, "angle_from_the_leaving_atom": 113}, {"atoms": "Ge2–Si4", "group": "SiH₃", "length_ang": 2.405, "bond_order": 0.97, "charge": 0.41, "angle_from_the_leaving_atom": 114}], "other_changing_bonds": [{"atoms": "Si5–O6", "length_ang": 1.964, "bond_order": 0.32}, {"atoms": "O6–H25", "length_ang": 1.442, "bond_order": 0.24}, {"atoms": "O8–H23", "length_ang": 1.227, "bond_order": 0.4}, {"atoms": "O9–H23", "length_ang": 1.188, "bond_order": 0.44}, {"atoms": "O9–H25", "length_ang": 1.058, "bond_order": 0.6}], "other_imaginary_modes_counted_as_real_per_cm": ["86i"]}, {"point": "intermediate 1", "what": "an intermediate with the bond whole", "molecules": "GeSi₃H₁₁O₃⁻ + H₃O⁺ + 2 H₂O", "free_energy_at_25_C_kJ_per_mol": {"ωB97M-V": 82.1, "PBE0-D3(BJ)": 73.7, "r²SCAN-D4": 65.5, "LC-ωPBE-D3(BJ)": 84.4, "ωB97M-V in C-PCM": 85.2}, "energy_without_thermal_terms_by_ωB97M-V_kJ_per_mol": 19.9, "centre": "Ge2", "centre's_charge": 0.22, "centre's_neighbours": [{"atoms": "Ge2–Si5", "group": "SiH₃(O), which leaves", "length_ang": 2.406, "bond_order": 0.89, "charge": 0.61}, {"atoms": "Ge2–O1", "group": "OH", "length_ang": 1.911, "bond_order": 0.62, "charge": -0.78, "hydrogen_bonds_accepted": 2, "angle_from_the_leaving_atom": 109}, {"atoms": "Ge2–Si3", "group": "SiH₃", "length_ang": 2.406, "bond_order": 0.98, "charge": 0.42, "angle_from_the_leaving_atom": 113}, {"atoms": "Ge2–Si4", "group": "SiH₃", "length_ang": 2.405, "bond_order": 0.97, "charge": 0.42, "angle_from_the_leaving_atom": 116}]}, {"point": "saddle 2", "what": "Between the two ends of its descents, H21 moves from O8 to O1.", "unstable_mode_per_cm": "567i", "that_mode_mostly_changes": ["O1–H21", "O8–H21"], "free_energy_at_25_C_kJ_per_mol": {"ωB97M-V": 76.3, "PBE0-D3(BJ)": 68.7, "r²SCAN-D4": 59.6, "LC-ωPBE-D3(BJ)": 78.6, "ωB97M-V in C-PCM": 77.1}, "energy_without_thermal_terms_by_ωB97M-V_kJ_per_mol": 21.4, "note": "By ωB97M-V, with the thermal terms, it lies under a neighbouring minimum, and so is no barrier from that side.", "centre": "Ge2", "centre's_charge": 0.23, "centre's_neighbours": [{"atoms": "Ge2–Si5", "group": "SiH₃(O), which leaves", "length_ang": 2.409, "bond_order": 0.9, "charge": 0.59}, {"atoms": "Ge2–O1", "group": "OH", "length_ang": 1.925, "bond_order": 0.61, "charge": -0.75, "hydrogen_bonds_accepted": 1, "angle_from_the_leaving_atom": 109}, {"atoms": "Ge2–Si3", "group": "SiH₃", "length_ang": 2.404, "bond_order": 0.98, "charge": 0.43, "angle_from_the_leaving_atom": 115}, {"atoms": "Ge2–Si4", "group": "SiH₃", "length_ang": 2.403, "bond_order": 0.97, "charge": 0.43, "angle_from_the_leaving_atom": 116}], "other_changing_bonds": [{"atoms": "O1–H21", "length_ang": 1.229, "bond_order": 0.4}, {"atoms": "O8–H21", "length_ang": 1.187, "bond_order": 0.44}]}, {"point": "intermediate 2", "what": "an intermediate with the bond whole", "molecules": "GeSi₃H₁₂O₃ + 3 H₂O", "free_energy_at_25_C_kJ_per_mol": {"ωB97M-V": 48.4, "PBE0-D3(BJ)": 53.9, "r²SCAN-D4": 49.9, "LC-ωPBE-D3(BJ)": 72.3, "ωB97M-V in C-PCM": 47.5}, "energy_without_thermal_terms_by_ωB97M-V_kJ_per_mol": -12.0, "centre": "Ge2", "centre's_charge": 0.02, "centre's_neighbours": [{"atoms": "Ge2–Si5", "group": "SiH₃(O), which leaves", "length_ang": 2.958, "bond_order": 0.34, "charge": 0.87}, {"atoms": "Ge2–O1", "group": "OH₂", "length_ang": 2.072, "bond_order": 0.49, "charge": -0.69, "hydrogen_bonds_accepted": 0, "angle_from_the_leaving_atom": 95}, {"atoms": "Ge2–Si3", "group": "SiH₃", "length_ang": 2.44, "bond_order": 1.0, "charge": 0.37, "angle_from_the_leaving_atom": 131}, {"atoms": "Ge2–Si4", "group": "SiH₃", "length_ang": 2.439, "bond_order": 1.0, "charge": 0.37, "angle_from_the_leaving_atom": 131}]}, {"point": "held point 1", "what": "No clearly lower saddle was found for this part, in which Ge2–Si5 breaks. So B3LYP-D4 held that bond at a series of lengths, and relaxed each structure from its neighbour, starting from an arrangement that the learned potential had searched for. This is that scan's highest point.", "scan's_lengths_ang": [2.96, 3.09, 3.25, 3.41, 3.57, 3.73, 3.89, 4.05], "scan's_B3LYP-D4_energies_above_a_minimum_with_the_bond_whole_kJ_per_mol": [0.0, 0.1, 0.5, 1.7, 3.1, 5.0, 7.0, 8.9], "free_energy_at_25_C_kJ_per_mol": {"ωB97M-V": 53.0, "PBE0-D3(BJ)": 66.9, "r²SCAN-D4": 60.8, "LC-ωPBE-D3(BJ)": 85.3, "ωB97M-V in C-PCM": 53.2}, "energy_without_thermal_terms_by_ωB97M-V_kJ_per_mol": -5.6, "centre": "Ge2", "centre's_charge": -0.09, "centre's_neighbours": [{"atoms": "Ge2–Si5", "group": "SiH₃(O), which leaves", "length_ang": 4.046, "bond_order": 0.04, "charge": 0.99}, {"atoms": "Ge2–O1", "group": "OH₂", "length_ang": 2.108, "bond_order": 0.47, "charge": -0.69, "hydrogen_bonds_accepted": 0, "angle_from_the_leaving_atom": 83}, {"atoms": "Ge2–Si3", "group": "SiH₃", "length_ang": 2.458, "bond_order": 1.01, "charge": 0.34, "angle_from_the_leaving_atom": 107}, {"atoms": "Ge2–Si4", "group": "SiH₃", "length_ang": 2.458, "bond_order": 1.01, "charge": 0.36, "angle_from_the_leaving_atom": 160}]}, {"point": "intermediate 3", "what": "an intermediate with the bond broken and nothing in its place", "molecules": "GeSi₂H₈O + SiH₄O₂ + 3 H₂O", "free_energy_at_25_C_kJ_per_mol": {"ωB97M-V": 45.2, "PBE0-D3(BJ)": 53.9, "r²SCAN-D4": 49.1, "LC-ωPBE-D3(BJ)": 74.6, "ωB97M-V in C-PCM": 43.2}, "energy_without_thermal_terms_by_ωB97M-V_kJ_per_mol": -17.5, "centre": "Ge2", "centre's_charge": -0.09, "centre's_neighbours": [{"atoms": "Ge2–Si5", "group": "SiH₃(O), which leaves", "length_ang": 4.39, "bond_order": 0, "charge": 1.01}, {"atoms": "Ge2–O1", "group": "OH₂", "length_ang": 2.112, "bond_order": 0.47, "charge": -0.68, "hydrogen_bonds_accepted": 0, "angle_from_the_leaving_atom": 66}, {"atoms": "Ge2–Si3", "group": "SiH₃", "length_ang": 2.451, "bond_order": 1.01, "charge": 0.37, "angle_from_the_leaving_atom": 87}, {"atoms": "Ge2–Si4", "group": "SiH₃", "length_ang": 2.453, "bond_order": 1.01, "charge": 0.36, "angle_from_the_leaving_atom": 158}]}, {"point": "saddle 3", "what": "Between the two ends of its descents, Ge2–O6 forms and O6–O7 breaks.", "unstable_mode_per_cm": "311i", "that_mode_mostly_changes": ["O6–O7", "Ge2–O6"], "free_energy_at_25_C_kJ_per_mol": {"ωB97M-V": 76.3, "PBE0-D3(BJ)": 81.5, "r²SCAN-D4": 54.2, "LC-ωPBE-D3(BJ)": 119.3, "ωB97M-V in C-PCM": 71.9}, "energy_without_thermal_terms_by_ωB97M-V_kJ_per_mol": 19.1, "centre": "Ge2", "centre's_charge": -0.04, "centre's_neighbours": [{"atoms": "Ge2–Si5", "group": "SiH₃(O), which leaves", "length_ang": 4.928, "bond_order": 0, "charge": 1.02}, {"atoms": "Ge2–O1", "group": "OH₂", "length_ang": 2.086, "bond_order": 0.48, "charge": -0.69, "hydrogen_bonds_accepted": 0, "angle_from_the_leaving_atom": 88}, {"atoms": "Ge2–Si3", "group": "SiH₃", "length_ang": 2.448, "bond_order": 1.01, "charge": 0.35, "angle_from_the_leaving_atom": 83}, {"atoms": "Ge2–Si4", "group": "SiH₃", "length_ang": 2.458, "bond_order": 0.98, "charge": 0.35, "angle_from_the_leaving_atom": 178}, {"atoms": "Ge2–O6", "group": "OH(O)", "length_ang": 2.688, "bond_order": 0.13, "charge": -0.4, "hydrogen_bonds_accepted": 0, "angle_from_the_leaving_atom": 20}], "other_changing_bonds": [{"atoms": "O6–O7", "length_ang": 1.576, "bond_order": 0.89}]}, {"point": "the products' complex", "molecules": "GeSi₃H₁₀O₂ + 4 H₂O", "free_energy_at_25_C_kJ_per_mol": {"ωB97M-V": -424.8, "PBE0-D3(BJ)": -407.2, "r²SCAN-D4": -419.7, "LC-ωPBE-D3(BJ)": -418.5, "ωB97M-V in C-PCM": -425.9}, "energy_without_thermal_terms_by_ωB97M-V_kJ_per_mol": -488.3, "centre": "Ge2", "centre's_charge": 0.82, "centre's_neighbours": [{"atoms": "Ge2–Si5", "group": "SiH₃(O), which leaves", "length_ang": 3.219, "bond_order": 0, "charge": 1.01}, {"atoms": "Ge2–O1", "group": "OH", "length_ang": 1.818, "bond_order": 0.77, "charge": -0.85, "hydrogen_bonds_accepted": 1}, {"atoms": "Ge2–Si3", "group": "SiH₃", "length_ang": 2.406, "bond_order": 0.94, "charge": 0.43}, {"atoms": "Ge2–Si4", "group": "SiH₃", "length_ang": 2.402, "bond_order": 0.94, "charge": 0.44}, {"atoms": "Ge2–O7", "group": "O(Si)", "length_ang": 1.841, "bond_order": 0.67, "charge": -0.96, "hydrogen_bonds_accepted": 1}]}], "barrier": {"at_25_C_kJ_per_mol": {"ωB97M-V": 82.1, "PBE0-D3(BJ)": 81.5, "r²SCAN-D4": 65.5, "LC-ωPBE-D3(BJ)": 119.3, "ωB97M-V in C-PCM": 85.2}, "range_over_the_methods_kJ_per_mol": 53.8, "that_range_as_percent_of_ωB97M-V's_barrier": 66, "by_ωB97M-V_it_runs": "from the separate reactants to intermediate 1", "its_parts_by_ωB97M-V_kJ_per_mol": {"energy_in_a_vacuum": 13.6, "the_continuum": 6.3, "zero_point_energy": 5.7, "thermal_enthalpy": -3.3, "minus_T_times_entropy": 59.8}, "the_same_rise_by_the_structures'_B3LYP-D4_kJ_per_mol": 82.7}, "rates": [{"celsius": 25, "barrier_by_ωB97M-V_kJ_per_mol": 82.1, "log10_of_the_rate_per_second_with_1_mol_per_L_of_etchant": {"ωB97M-V": -1.6, "PBE0-D3(BJ)": -1.5, "r²SCAN-D4": 1.3, "LC-ωPBE-D3(BJ)": -8.1, "ωB97M-V in C-PCM": -2.1}, "log10_of_the_dilute_rate_constant_from_the_separate_reactants_by_ωB97M-V_L_per_mol_s": -1.6}, {"celsius": 80, "barrier_by_ωB97M-V_kJ_per_mol": 93.5, "log10_of_the_rate_per_second_with_1_mol_per_L_of_etchant": {"ωB97M-V": -1.0, "PBE0-D3(BJ)": -0.7, "r²SCAN-D4": 1.5, "LC-ωPBE-D3(BJ)": -6.3, "ωB97M-V in C-PCM": -1.4}}], "another_path": {"mechanism": "oxidation in several steps", "points": ["the reactants' complex", {"point": "saddle 4", "what": "Between the two ends of its descents, Si5–O6 forms, H11 moves from O8 to O1 and H23 moves from O6 to O8.", "unstable_mode_per_cm": "596i", "that_mode_mostly_changes": ["O1–H11", "O8–H11", "O6–H23"], "free_energy_at_25_C_kJ_per_mol": {"ωB97M-V": 85.6, "PBE0-D3(BJ)": 77.5, "r²SCAN-D4": 66.9, "LC-ωPBE-D3(BJ)": 86.4, "ωB97M-V in C-PCM": 82.4}, "energy_without_thermal_terms_by_ωB97M-V_kJ_per_mol": 31.5, "centre": "Ge2", "centre's_charge": 0.26, "centre's_neighbours": [{"atoms": "Ge2–Si5", "group": "SiH₃(O), which leaves", "length_ang": 2.415, "bond_order": 0.92, "charge": 0.56}, {"atoms": "Ge2–O1", "group": "OH", "length_ang": 1.899, "bond_order": 0.65, "charge": -0.77, "hydrogen_bonds_accepted": 1, "angle_from_the_leaving_atom": 113}, {"atoms": "Ge2–Si3", "group": "SiH₃", "length_ang": 2.404, "bond_order": 0.98, "charge": 0.42, "angle_from_the_leaving_atom": 114}, {"atoms": "Ge2–Si4", "group": "SiH₃", "length_ang": 2.401, "bond_order": 0.97, "charge": 0.42, "angle_from_the_leaving_atom": 112}], "other_changing_bonds": [{"atoms": "O1–H11", "length_ang": 1.273, "bond_order": 0.36}, {"atoms": "Si5–O6", "length_ang": 2.061, "bond_order": 0.27}, {"atoms": "O6–H23", "length_ang": 1.39, "bond_order": 0.28}, {"atoms": "O8–H11", "length_ang": 1.149, "bond_order": 0.48}, {"atoms": "O8–H23", "length_ang": 1.082, "bond_order": 0.57}]}, "intermediate 2", "held point 1", "intermediate 3", "saddle 3", "the products' complex"], "barrier_at_25_C_kJ_per_mol": {"ωB97M-V": 85.6, "PBE0-D3(BJ)": 81.5, "r²SCAN-D4": 66.9, "LC-ωPBE-D3(BJ)": 119.3, "ωB97M-V in C-PCM": 82.4}}, "a_third_path": {"mechanism": "oxidation in several steps", "points": ["the reactants' complex", "saddle 4", "intermediate 2", {"point": "saddle 5", "what": "Between the two ends of its descents, Ge2–O6 forms, Ge2–Si5 breaks, O6–O7 breaks, H24 moves from O8 to O7, H25 moves from O9 to O8 and H26 moves from O1 to O9.", "unstable_mode_per_cm": "169i", "that_mode_mostly_changes": ["O6–O7", "Ge2–O6"], "free_energy_at_25_C_kJ_per_mol": {"ωB97M-V": 93.2, "PBE0-D3(BJ)": 85.6, "r²SCAN-D4": 65.0, "LC-ωPBE-D3(BJ)": 120.0, "ωB97M-V in C-PCM": 94.7}, "energy_without_thermal_terms_by_ωB97M-V_kJ_per_mol": 38.5, "centre": "Ge2", "centre's_charge": 0.12, "centre's_neighbours": [{"atoms": "Ge2–Si5", "group": "SiH₃(O), which leaves", "length_ang": 2.774, "bond_order": 0.4, "charge": 0.85}, {"atoms": "Ge2–O1", "group": "OH₂", "length_ang": 2.042, "bond_order": 0.5, "charge": -0.68, "hydrogen_bonds_accepted": 0, "angle_from_the_leaving_atom": 112}, {"atoms": "Ge2–Si3", "group": "SiH₃", "length_ang": 2.434, "bond_order": 0.97, "charge": 0.39, "angle_from_the_leaving_atom": 121}, {"atoms": "Ge2–Si4", "group": "SiH₃", "length_ang": 2.428, "bond_order": 0.99, "charge": 0.4, "angle_from_the_leaving_atom": 124}, {"atoms": "Ge2–O6", "group": "O(O)(Si)", "length_ang": 2.652, "bond_order": 0.13, "charge": -0.56, "hydrogen_bonds_accepted": 0, "angle_from_the_leaving_atom": 37}], "other_changing_bonds": [{"atoms": "O1–H26", "length_ang": 1.049, "bond_order": 0.61}, {"atoms": "O6–O7", "length_ang": 1.561, "bond_order": 0.89}, {"atoms": "O9–H26", "length_ang": 1.469, "bond_order": 0.23}]}, "the products' complex"], "barrier_at_25_C_kJ_per_mol": {"ωB97M-V": 93.2, "PBE0-D3(BJ)": 85.6, "r²SCAN-D4": 66.9, "LC-ωPBE-D3(BJ)": 120.0, "ωB97M-V in C-PCM": 94.7}}, "net_reaction": {"about": "That bond's reaction with the neutral reagent, between separate molecules in the continuum with no explicit water, each at 1 mol/L but for water, which is pure. The path's own products may differ from these, as by taking up water. Against eight measured equilibria, ωB97M-V's net reactions are 28 kJ/mol (109%) too favourable for the four in which HF replaces a borate's OH, and 6 (47%) off on average for the rest.", "smiles": "OO + [OH][Ge]([SiH3])([SiH3])[SiH3] >> O + [OH][Ge]([SiH3])([SiH3])[O][SiH3]", "free_energy_at_25_C_kJ_per_mol": {"ωB97M-V": -440.7, "PBE0-D3(BJ)": -417.7, "r²SCAN-D4": -430.6, "LC-ωPBE-D3(BJ)": -433.0, "CCSD(T)": -446.9, "ωB97M-V in C-PCM": -440.9}, "energy_without_thermal_terms_by_ωB97M-V_kJ_per_mol": -456.0}, "other_saddles_or_held_points": {"about": "These are the structures' own B3LYP-D4 energies, with no thermal terms, above the reactants' complex. None is on the paths above.", "list": [{"between": ["the products' complex", "intermediate 3"], "is_a_saddle": true, "energy_kJ_per_mol": 61.0, "changing_bonds_ang": ["Ge–O 2.73", "O–O 1.61"]}, {"between": ["intermediate 3", "an intermediate with the bond broken and nothing in its place"], "is_a_saddle": true, "energy_kJ_per_mol": 74.7, "changing_bonds_ang": ["O–H 4.08", "O–H 1.06", "O–H 1.44"]}, {"between": ["the products' complex", "intermediate 1"], "is_a_saddle": true, "energy_kJ_per_mol": 79.4, "changing_bonds_ang": ["Ge–Si 2.53", "Ge–O 2.60", "O–O 1.62", "O–H 1.03", "O–H 1.55"]}, {"between": ["intermediate 3", "intermediate 1"], "is_a_saddle": true, "energy_kJ_per_mol": 82.4, "changing_bonds_ang": ["O–H 1.30", "Ge–Si 2.81", "O–H 1.14"]}, {"between": ["the reactants' complex", "the products' complex"], "is_a_saddle": true, "energy_kJ_per_mol": 84.6, "changing_bonds_ang": ["Ge–Si 2.54", "Ge–O 2.66", "O–O 1.64", "O–H 1.02"]}, {"between": ["intermediate 2", "a side reaction's product"], "is_a_saddle": true, "energy_kJ_per_mol": 108.5, "changing_bonds_ang": ["Si–O 2.56", "Si–O 2.63"]}]}, "starts_in_the_search": 43062, "series": ["Ge–SiH₃, with OH or SiH₃ on the centre, in which what changes is the number of SiH₃ groups on the centre", "Ge(OH)–SiH₃, with SiH₃ or GeH₃ on the centre, in which what changes is the number of GeH₃ groups on the centre", "M(OH) with three M′H₃ groups, one of which leaves, in which what changes is the elements M and M′", "Ge(SiH₃)₂(OH)–SiH₃ with each etchant"], "structures_ang": {"the separate cluster": ["O 1.787 0.954 -0.810", "Ge 0.280 0.121 -0.129", "Si 0.754 -2.191 -0.544", "Si 0.159 0.656 2.212", "Si -1.613 0.937 -1.366", "H 1.730 1.917 -0.717", "H 2.006 -2.586 0.151", "H -0.370 -3.017 -0.034", "H 0.911 -2.425 -2.002", "H 1.381 0.179 2.909", "H 0.044 2.127 2.390", "H -1.032 0.000 2.812", "H -1.741 2.407 -1.185", "H -2.851 0.278 -0.875", "H -1.443 0.642 -2.812"], "the reactants' complex": ["O -0.104 0.257 0.114", "Ge 1.071 0.032 -1.307", "Si 1.589 2.240 -2.096", "Si -0.261 -1.263 -2.821", "Si 2.951 -1.157 -0.397", "O -0.648 -1.857 1.705", "O -0.867 -1.098 2.913", "O -2.750 0.722 -0.097", "O 0.719 1.172 2.546", "O -3.305 -0.146 2.425", "H 0.290 0.747 0.877", "H 2.249 3.019 -1.016", "H 0.338 2.930 -2.500", "H 2.502 2.151 -3.264", "H -0.754 -2.479 -2.125", "H 0.565 -1.663 -3.988", "H -1.421 -0.464 -3.291", "H 2.521 -2.497 0.076", "H 3.998 -1.315 -1.437", "H 3.509 -0.393 0.749", "H -0.429 -1.146 1.040", "H -1.808 -0.769 2.797", "H -1.763 0.619 -0.077", "H -2.905 1.667 -0.246", "H 1.652 0.973 2.720", "H 0.227 0.371 2.840", "H -3.186 0.189 1.498", "H -3.979 -0.840 2.360"], "saddle 1": ["O -0.271 -0.469 -1.397", "Ge -0.394 -1.248 0.329", "Si -0.949 -3.557 -0.058", "Si 1.835 -1.087 1.218", "Si -2.058 -0.068 1.600", "O -2.268 1.287 0.193", "O -2.689 0.790 -1.105", "O 0.997 1.812 -1.640", "O -0.536 3.036 -0.235", "O 3.493 1.843 -0.645", "H -0.046 -1.104 -2.095", "H -2.244 -3.665 -0.781", "H -1.071 -4.254 1.249", "H 0.098 -4.239 -0.864", "H 2.132 0.299 1.666", "H 1.978 -1.997 2.386", "H 2.836 -1.473 0.188", "H -3.476 -0.469 1.374", "H -1.716 1.161 2.381", "H -1.794 -1.062 2.763", "H 0.604 0.888 -1.580", "H -1.872 0.337 -1.431", "H 0.251 2.484 -0.934", "H 1.914 1.782 -1.251", "H -1.291 2.321 -0.043", "H -0.944 3.766 -0.728", "H 3.482 1.837 0.325", "H 3.998 1.050 -0.886"], "intermediate 1": ["O -0.692 0.856 -0.973", "Ge 0.965 0.917 -0.024", "Si 2.081 2.869 -0.883", "Si 2.134 -1.052 -0.757", "Si 0.518 1.044 2.338", "O -1.361 0.834 2.089", "O -1.985 1.864 1.272", "O -0.719 -3.385 -1.876", "O -2.466 -1.450 1.459", "O -2.025 -1.296 -1.018", "H -1.481 -2.087 -1.340", "H 1.215 4.066 -0.723", "H 3.338 3.082 -0.119", "H 2.421 2.725 -2.324", "H 2.016 -1.202 -2.232", "H 1.585 -2.276 -0.116", "H 3.574 -0.943 -0.405", "H 2.068 1.065 2.519", "H 0.317 -0.178 3.184", "H 0.306 2.414 2.893", "H -0.103 -3.725 -1.207", "H -1.715 1.603 0.360", "H -0.160 -3.182 -2.644", "H -0.663 1.273 -1.849", "H -3.406 -1.403 1.691", "H -2.062 -0.569 1.748", "H -2.251 -1.425 -0.007", "H -1.446 -0.438 -1.059"], "saddle 2": ["O -0.744 0.487 1.161", "Ge 0.675 1.043 -0.015", "Si -0.152 0.563 -2.221", "Si 0.677 3.417 0.356", "Si 2.705 -0.108 0.583", "O 1.728 -1.449 1.581", "O 0.971 -0.928 2.711", "O -2.093 -1.393 0.481", "O 0.000 -2.928 0.132", "O -3.614 -1.021 -1.684", "H -0.276 0.092 1.937", "H -0.181 -0.900 -2.472", "H 0.769 1.201 -3.198", "H -1.519 1.112 -2.423", "H 1.057 3.718 1.762", "H 1.653 4.075 -0.552", "H -0.671 3.989 0.099", "H 3.342 0.332 1.863", "H 3.147 -1.341 -0.145", "H 3.485 0.883 -0.321", "H -1.474 -0.426 0.783", "H 1.660 -0.578 3.306", "H -2.644 -1.239 -0.339", "H -1.369 -2.060 0.261", "H 0.653 -2.388 0.662", "H 0.324 -2.886 -0.781", "H -3.553 -0.124 -2.049", "H -4.555 -1.142 -1.480"], "intermediate 2": ["O -0.151 -1.137 1.036", "Ge -1.726 0.007 0.326", "Si -3.092 -1.960 -0.146", "Si -2.593 0.413 2.569", "Si -0.055 1.695 -1.437", "O 0.980 2.676 -2.450", "O 2.343 2.170 -2.359", "O 1.854 0.312 1.964", "O 3.089 0.086 -0.514", "O 1.383 -2.068 -0.905", "H 0.352 -1.560 0.274", "H -2.602 -2.702 -1.346", "H -4.488 -1.534 -0.459", "H -3.181 -2.963 0.957", "H -1.740 1.377 3.326", "H -2.731 -0.793 3.439", "H -3.946 1.038 2.475", "H -1.292 2.447 -1.727", "H 0.554 1.868 -0.106", "H 0.096 0.354 -2.036", "H 1.600 1.236 2.117", "H 0.546 -0.556 1.472", "H 2.365 0.326 1.120", "H 2.045 -1.338 -0.867", "H 4.048 -0.051 -0.558", "H 2.898 0.818 -1.139", "H 0.955 -1.972 -1.770", "H 2.490 1.811 -3.254"], "held point 1": ["O -0.247 -0.762 1.362", "Ge -2.019 0.246 0.824", "Si -2.964 -1.771 -0.216", "Si -3.024 -0.298 3.000", "Si 0.371 1.982 -1.941", "O 1.580 2.370 -3.077", "O 2.828 1.746 -2.671", "O 1.819 0.878 1.701", "O 3.028 -0.223 -0.550", "O 0.927 -2.033 -0.647", "H 0.136 -1.288 0.597", "H -4.435 -1.581 -0.401", "H -2.795 -3.057 0.529", "H -2.415 -2.027 -1.584", "H -2.428 0.509 4.109", "H -2.923 -1.722 3.445", "H -4.482 0.038 2.998", "H -0.807 2.660 -2.521", "H 0.753 2.525 -0.621", "H 0.214 0.515 -1.889", "H 1.577 1.792 1.485", "H 0.472 -0.094 1.568", "H 2.326 0.559 0.917", "H 1.713 -1.440 -0.715", "H 3.935 -0.560 -0.477", "H 3.043 0.407 -1.298", "H 0.434 -1.890 -1.470", "H 3.382 2.520 -2.454"], "intermediate 3": ["O -1.211 -0.576 -0.019", "Ge -0.764 1.430 0.464", "Si -1.876 1.222 2.639", "Si -2.797 2.228 -0.653", "Si 2.185 -1.454 1.965", "O 0.952 -1.932 0.901", "O 1.526 -2.830 -0.087", "O -0.983 -0.881 -2.621", "O 2.317 1.216 -1.062", "O 1.692 -1.167 -2.154", "H -1.166 -0.049 -3.085", "H -2.056 2.577 3.243", "H -3.225 0.579 2.621", "H -1.064 0.441 3.620", "H -2.668 2.212 -2.142", "H -3.040 3.654 -0.278", "H -4.057 1.485 -0.346", "H 2.746 -2.652 2.627", "H 1.465 -0.578 2.912", "H 3.235 -0.729 1.218", "H -1.185 -0.695 -1.020", "H 1.603 -2.231 -0.891", "H 3.012 1.115 -0.391", "H 0.002 -0.969 -2.616", "H -0.467 -1.131 0.323", "H 1.501 1.415 -0.544", "H 2.337 -1.408 -2.837", "H 1.987 -0.288 -1.789"], "saddle 3": ["O -1.555 0.239 -0.582", "Ge -0.445 1.872 0.090", "Si -1.079 1.491 2.424", "Si -2.312 3.397 -0.388", "Si 3.209 -1.250 1.181", "O 1.645 0.210 -0.224", "O 2.727 -0.922 -0.400", "O -0.861 -2.032 0.586", "O -0.640 -0.548 -2.941", "O 0.794 -2.478 -1.587", "H -1.283 0.016 -1.523", "H -2.511 1.142 2.671", "H -0.795 2.723 3.220", "H -0.275 0.399 3.052", "H -2.018 4.753 0.166", "H -2.509 3.586 -1.857", "H -3.645 2.993 0.154", "H 3.864 -0.063 1.774", "H 2.040 -1.654 1.996", "H 4.163 -2.373 1.029", "H 2.087 0.941 -0.697", "H -0.288 -1.890 1.356", "H -0.254 -2.331 -0.132", "H -1.327 -0.597 -0.071", "H -1.300 -0.943 -3.531", "H -0.118 -1.308 -2.585", "H 1.606 -2.033 -1.252", "H 1.079 -3.338 -1.930"], "the products' complex": ["O 0.080 -0.488 -1.657", "Ge 1.374 -0.279 -0.398", "Si 2.728 1.515 -1.258", "Si 2.230 -2.404 0.324", "Si 0.288 1.783 1.822", "O -3.492 0.713 0.348", "O 0.451 0.321 1.078", "O -1.867 -1.281 1.359", "O -1.504 -2.601 -0.993", "O -1.734 1.562 -1.579", "H -1.055 0.843 -1.632", "H 3.631 0.953 -2.291", "H 1.841 2.541 -1.857", "H 3.523 2.101 -0.152", "H 2.761 -3.149 -0.843", "H 1.127 -3.164 0.962", "H 3.315 -2.159 1.306", "H -1.131 1.969 2.207", "H 0.701 2.874 0.901", "H 1.134 1.839 3.040", "H -3.604 1.422 0.999", "H -1.014 -0.798 1.362", "H -2.512 -0.597 1.055", "H -0.471 -1.299 -1.491", "H -1.027 -3.431 -0.845", "H -1.669 -2.228 -0.087", "H -2.868 1.083 -0.328", "H -1.235 2.361 -1.353"], "saddle 4": ["O -0.948 -0.803 0.814", "Ge -0.512 -0.614 -1.024", "Si 1.712 -1.498 -1.255", "Si -2.125 -2.069 -2.047", "Si -0.740 1.657 -1.815", "O -0.239 2.441 0.024", "O 1.150 2.184 0.347", "O -1.396 1.316 1.883", "O 1.096 -1.777 2.213", "O 1.937 0.773 2.615", "H -1.240 0.274 1.426", "H 1.787 -2.942 -0.910", "H 2.667 -0.745 -0.404", "H 2.108 -1.331 -2.679", "H -2.131 -3.396 -1.376", "H -1.800 -2.266 -3.484", "H -3.489 -1.485 -1.947", "H -2.000 2.385 -1.482", "H -1.178 1.129 -3.195", "H 0.485 2.366 -2.275", "H -2.345 1.523 1.877", "H -0.222 -1.244 1.342", "H -0.927 1.906 1.106", "H 2.900 0.885 2.609", "H 0.819 -2.145 3.065", "H 1.469 -0.881 2.423", "H 1.618 1.285 1.836", "H 1.545 3.072 0.312"], "saddle 5": ["O 0.216 0.971 1.606", "Ge 0.910 -0.781 0.819", "Si -0.507 -2.179 2.219", "Si 3.017 -0.818 2.024", "Si 0.680 -0.865 -1.945", "O 1.180 0.685 -1.374", "O 1.312 1.780 -2.479", "O -1.039 3.058 -1.810", "O -1.872 1.719 0.413", "O -3.207 -0.529 -0.442", "H 0.851 1.702 1.514", "H -0.105 -3.603 2.046", "H -1.941 -2.070 1.836", "H -0.405 -1.847 3.669", "H 3.669 -2.135 1.780", "H 3.938 0.242 1.528", "H 2.879 -0.641 3.497", "H 0.737 -0.503 -3.412", "H -0.735 -1.290 -1.772", "H 1.584 -2.045 -1.878", "H -3.348 -1.109 0.323", "H 1.240 1.256 -3.303", "H -1.664 2.984 -2.547", "H -0.212 2.623 -2.129", "H -1.599 2.197 -0.413", "H -0.654 1.288 1.112", "H -2.363 0.918 0.107", "H -2.561 -1.008 -0.988"]}, "run_times": ["search by a learned potential (OrbMol-v2) plus a model of solvation, 6 runs (28 atoms): 465 to 1,186 s each on 32 vCPUs (AMD EPYC).", "convergence of saddles, with the descents to their ends, by B3LYP-D4 in C-PCM water, in PySCF, 25 runs (28 atoms): 515 to 3,891 s each on 8 vCPUs (AMD EPYC, Intel Xeon).", "relaxation of the lowest candidates by B3LYP-D4 in C-PCM water, in PySCF, 8 runs (16 to 28 atoms): 183 to 1,688 s each on 8 vCPUs (AMD EPYC, Intel Xeon).", "vibrations by B3LYP-D4 in C-PCM water, in PySCF, 14 runs (28 atoms): 456 to 1,483 s each on 32 vCPUs (AMD EPYC, Intel Xeon).", "def2-TZVPD single points in PySCF, in four functionals in SMD water, and in ωB97M-V also in C-PCM and a vacuum, 26 runs (3 to 28 atoms): 18 to 1,573 s each on 4 vCPUs (AMD EPYC, Intel Xeon).", "search by a learned potential (OrbMol-v2) plus a model of solvation, 5 runs (13 to 28 atoms): 30 to 794 s each on 16 vCPUs (AMD EPYC, Intel Xeon).", "relaxed scan of a bond by B3LYP-D4 in C-PCM water, in PySCF (28 atoms): 894 s on 8 vCPUs (Intel Xeon).", "relaxation of the lowest candidates by B3LYP-D4 in C-PCM water, in PySCF, 4 runs (3 to 15 atoms): 17 to 130 s each on 4 vCPUs (AMD EPYC).", "vibrations by B3LYP-D4 in C-PCM water, in PySCF, 2 runs (15 to 16 atoms): 193 to 218 s each on 16 vCPUs (AMD EPYC).", "vibrations by B3LYP-D4 in C-PCM water, in PySCF, 3 runs (3 to 13 atoms): 7 to 184 s each on 4 vCPUs (AMD EPYC, Intel Xeon).", "search by a learned potential (OrbMol-v2) plus a model of solvation, 2 runs (3 to 4 atoms): 10 to 60 s each on 4 vCPUs (AMD EPYC)."]}